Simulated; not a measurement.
{"formula": "C10H10O4", "space_group": "P-1", "property": "relaxed structure and formation energy", "method": {"name": "r²SCAN+rVV10", "program": "dft", "known_error": "On molecular and organic crystals with hydrogen in our tests, none with a Hubbard U, it put 14 formation energies 0.1 eV per atom below their measured enthalpies, and made volumes 5% too small, on average. Its competing phases and elements may have used any of our builds. Put on one zero, their energies agreed within 0.13 meV per atom in nine of ten, but about one magnetic run in fifty ended in another state."}, "notes": ["The hull is built from a list of measured and predicted phases of these elements, in the same method. Most of those were relaxed by a learned potential and then loosely by DFT, which in a few left the potential's cell as it was.", "The formation energy leaves out zero-point energy, which matters with so much hydrogen.", "The cohesive energy is relative to free atoms, and not to free molecules.", "An organic compound can lie far above the hull and still keep, since its bonds change only over high barriers.", "The groups are judged by their atoms' distances, and leave out bonds to metals.", "A label such as C1 counts that element's sites, in the structure's order.", "The formation energy is relative to graphite, H₂ molecules and O₂ molecules.", "Our list of phases has no other structure of this formula, so none was compared.", "In a crystal of molecules, the gap in r²SCAN+rVV10 was typically 35 to 45% narrower than by G₀W₀ in our tests."], "values": {"formation_energy_eV_per_atom": -0.235, "energy_above_hull_meV_per_atom": 326, "cohesive_energy_eV_per_atom": 4.89, "band_gap_eV": 4.89, "gap_is_direct": false, "least_direct_gap_eV": 4.9, "density_g_per_cm3": 1.43, "volume_Å3_per_atom": 9.37, "magnetic_order": "none", "covalent_groups_of_non_metals_per_formula_unit": {"C10H10O4": 1}, "dimensions_of_bonding": 0, "is_polar": false, "nearest_neighbours_Å": {"H–O": 1.01, "C–H": 1.07, "C–C": 1.2, "C–O": 1.23}, "neighbours": {"C1 and C6": "2 H at 1.09 to 1.10 Å (106 to 108° apart) and 2 C at 1.45 to 1.55 Å (C–C–C 112 to 113°)", "C2 and C10": "2 O at 1.23 to 1.31 Å (124° apart) and 1 C at 1.51 Å", "C3 and C4": "1 H at 1.10 Å and 3 C at 1.51 to 1.55 Å", "C5 and C7": "2 C (1 at 1.20 to 1.21 and 1 at 1.45 Å) (178 to 179° apart)", "C8 and C9": "1 H at 1.07 Å and 1 C at 1.20 to 1.21 Å", "H1, H2, H4, H5, H6, H7, H8 and H9": "1 C at 1.07 to 1.10 Å", "H3 and H10": "1 O at 1.01 to 1.02 Å, facing 1 O at 1.56 to 1.61 Å (O–H···O 177°)", "O1 and O3": "1 H at 1.01 to 1.02 Å and 1 C at 1.31 Å", "O2 and O4": "1 C at 1.23 Å"}, "lowest_mixture_of_other_formulas": [{"formula": "H2O", "space_group": "R-3", "share_of_atoms": 0.5, "formation_energy_eV_per_atom": -1.067, "structure_is_from": "the Materials Project"}, {"formula": "C", "share_of_atoms": 0.396}, {"formula": "CH4", "space_group": "I-43m", "share_of_atoms": 0.104, "formation_energy_eV_per_atom": -0.258, "structure_is_from": "the Materials Project"}], "energy_above_that_mixture_meV_per_atom": 326}, "measured": ["Measured at 100 K: a = 6.878 Å, b = 8.278 Å, c = 8.543 Å, α = 78.12°, β = 87.93° and γ = 88.40° (Unold et al., Polymer Chemistry, 2013; COD 1514880). The relaxed volume is 5.4% smaller. In the measured cell, the relaxed fractional coordinates put every atom but H within 0.10 Å of its measured place, and every H within 0.24 Å. A measured place of H is often rough, above all where it was found with X-rays, which hardly see H and put it too near the atom that it is bonded to.", "Measured: volume 9.06 Å³/atom (122 K, diffraction).", "Measured: volume 9.58 Å³/atom (120 K, diffraction)."], "structure": {"cell": {"a": 6.771, "b": 8.151, "c": 8.335, "alpha": 77.99, "beta": 88.75, "gamma": 88.37}, "sites": [["C", "2i", 0.0394, 0.2471, 0.4651], ["C", "2i", 0.0814, 0.8259, 0.8964], ["C", "2i", 0.1201, 0.6728, 0.824], ["C", "2i", 0.1507, 0.7085, 0.6375], ["C", "2i", 0.1917, 0.3686, 0.4114], ["C", "2i", 0.2903, 0.565, 0.9122], ["C", "2i", 0.2975, 0.396, 0.8816], ["C", "2i", 0.3136, 0.4732, 0.3631], ["C", "2i", 0.3074, 0.2558, 0.8563], ["C", "2i", 0.304, 0.8392, 0.5793], ["H", "2i", -0.0166, 0.602, 0.8493], ["H", "2i", 0.0011, 0.2437, 0.5939], ["H", "2i", 0.083, 0.9757, 0.1239], ["H", "2i", 0.0953, 0.1226, 0.4553], ["H", "2i", 0.2103, 0.5924, 0.6061], ["H", "2i", 0.2754, 0.5605, 0.0439], ["H", "2i", 0.3175, 0.1304, 0.8369], ["H", "2i", 0.4194, 0.5685, 0.3225], ["H", "2i", 0.4302, 0.627, 0.8742], ["H", "2i", 0.4501, 0.9472, 0.3893], ["O", "2i", 0.0435, 0.0653, 0.1878], ["O", "2i", 0.1534, 0.8405, 0.0265], ["O", "2i", 0.3466, 0.8593, 0.4225], ["O", "2i", 0.3801, 0.9191, 0.671]], "relaxed_in": "r²SCAN+rVV10", "before_relaxation": {"source": "a measured one from the Crystallography Open Database", "space_group": "P-1", "cell": {"a": 6.878, "b": 8.278, "c": 8.543, "alpha": 78.12, "beta": 87.93, "gamma": 88.4}, "sites": [["C", "2i", 0.0357, 0.2457, 0.4554], ["C", "2i", 0.0833, 0.8275, 0.8954], ["C", "2i", 0.1219, 0.6764, 0.8241], ["C", "2i", 0.1521, 0.7112, 0.6413], ["C", "2i", 0.1836, 0.3712, 0.4053], ["C", "2i", 0.2898, 0.5707, 0.9091], ["C", "2i", 0.2967, 0.4032, 0.8769], ["C", "2i", 0.3, 0.4758, 0.3617], ["C", "2i", 0.3044, 0.2674, 0.8512], ["C", "2i", 0.3036, 0.8405, 0.5822], ["H", "2i", 0.0028, 0.608, 0.8488], ["H", "2i", 0.0035, 0.2363, 0.5707], ["H", "2i", 0.078, 0.978, 0.12], ["H", "2i", 0.0887, 0.1375, 0.4399], ["H", "2i", 0.2057, 0.6063, 0.6144], ["H", "2i", 0.274, 0.5639, 0.0259], ["H", "2i", 0.3105, 0.1588, 0.8306], ["H", "2i", 0.393, 0.5593, 0.3268], ["H", "2i", 0.4146, 0.625, 0.873], ["H", "2i", 0.445, 0.945, 0.396], ["O", "2i", 0.0401, 0.0654, 0.1844], ["O", "2i", 0.1537, 0.8417, 0.0216], ["O", "2i", 0.3456, 0.8583, 0.428], ["O", "2i", 0.3781, 0.9205, 0.6688]]}}, "notes_on_the_results": {"notes": ["DFT reaches this structure both by itself and after a learned potential has taken the relaxation's first steps. No distortion of lower symmetry was looked for, except any that an order of spins or orbitals brings, so the crystal may be unstable against one.", "Its volume ends 5% smaller than in the measured structure from which it began. The calculation leaves out thermal and zero-point expansion.", "The strongest bonds, judged by their lengths, form separate C₁₀H₁₀O₄ groups, and the shortest contact between those is H–O at 1.56 Å. Between atoms other than H it is O–O at 2.57 Å.", "No moments survive from a start with parallel spins.", "The band gap is indirect, from a point near k = (−0.05, 0.22, 0.38) to a point near k = (0.08, 0.23, 0.53). At their nearest, the two edges' k-points lie 0.16 Å⁻¹ apart. The least direct gap lies at a point near k = (0.08, 0.23, 0.44). Here k is in the reciprocal axes of the conventional cell."]}, "run_times": {"relaxation_and_ground_state": ["The learned potential PET-MAD, first guess at the structure, which DFT may not use (48 atoms): 21 s on 4 vCPUs (Intel Xeon).", "r²SCAN+rVV10 single point, 2 runs (48 atoms, 24 k-points, spin-polarised): 14 to 15 s each on 16 vCPUs (Intel Xeon).", "r²SCAN+rVV10 relaxation, 4 runs (48 atoms): from 15 s (18 k-points, 7 steps) to 62 s (90 k-points, 2 steps) on 16 vCPUs (Intel Xeon), summing to 2.1 min.", "r²SCAN+rVV10 single point with band energies, 3 runs (48 atoms, 24 k-points): from 16 s (bands at 39 k-points) to 27 s (bands at 107 k-points) on 16 vCPUs (Intel Xeon), summing to 61 s.", "Together these used 59 vCPU-minutes."]}}